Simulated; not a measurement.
{"formula": "RhGeSe", "space_group": "P2_1", "property": "spin–orbit splittings at the band edges", "method": {"name": "r²SCAN with spin–orbit coupling", "program": "dft", "known_error": "In our tests on 11 semiconductors with no atom heavier than tellurium, r²SCAN's split-off energies were typically 5% under the measured ones (in Carrier and Wei, arXiv:cond-mat/0403409), while its gaps are usually too narrow, and its spin splittings have had only one test against measurement (Sakano et al., arXiv:1205.3005)."}, "notes": ["The bands, and so the gap, were made self-consistent with spin–orbit coupling, with no atom moved.", "Coordinates of k are in the reciprocal axes of the conventional cell."], "caution": "Some of these results are doubtful; see the notes after them.", "structure": {"cell": {"a": 6.163, "b": 6.131, "c": 6.252, "beta": 114.68}, "sites": [["Ge", "2a", 0.15, 0, 0.1243], ["Ge", "2a", 0.345, 0.4949, 0.4286], ["Rh", "2a", 0.2694, 0.1385, 0.5417], ["Rh", "2a", 0.2787, 0.6394, 0.0426], ["Se", "2a", 0.155, 0.7544, 0.6221], ["Se", "2a", 0.3355, 0.2583, 0.936]], "relaxed_in": "r²SCAN", "starting_structure": "a guess, made by putting other elements into a known structure and scaling its cell"}, "values": {"r²SCAN_gap_without_the_coupling_eV": 0.39, "r²SCAN_gap_with_the_coupling_eV": 0.38, "valence_top_at": "near k = (0.5, 0.34, 0)", "conduction_bottom_at": "near k = (0.01, 0, 0.49)", "valence_spin_splitting_meV": 26, "conduction_spin_splitting_meV": 7, "conduction_spin_splitting_coefficient_α_eV_Å": 0.24}, "ground_state": {"method": "r²SCAN", "program": "dft", "energy_above_hull_meV_per_atom": 60, "magnetic_order": "none"}, "notes_on_the_results": {"notes": ["r²SCAN's gap with the coupling, 0.38 eV, is well under HSE06's with spin–orbit coupling, 0.67, which can make the spin splittings many times too large.", "Without the coupling, neither edge is a threefold level that lies clear of the other bands, so no split-off energy is given.", "Spins at the valence edge: the band's two branches lie 26 meV apart. The edge lies 0.160 Å⁻¹ from the zone-boundary point k = (0.5, 0.5, 0), where time reversal makes them meet, and 191 meV higher than the band there. That is more than the splitting, so the edge has been moved by something else, and no linear coefficient describes it.", "Spins at the conduction edge: the band's two branches lie 6.6 meV apart. The edge lies 0.014 Å⁻¹ from the zone-boundary point k = (0, 0, 0.5), where time reversal makes them meet, and 1.4 meV lower than the band there. Near that point they part by 2αk, with a linear coefficient α of 0.24 eV Å along [0 0 1] and next to nothing across it. The spins keep mostly to one axis, roughly along [3 0 1]. Their component along it makes up 99% of their squared length, with each direction of k weighted by its splitting squared. Rashba's pattern makes up 43% of the spins' squared length, with the same weights.", "The remaining notes are on the crystal's structure and ground state.", "The crystal lies 60 meV per atom above another structure of this formula, one built by analogy in space group Pbca.", "In r²SCAN, a gap as narrow as this crystal's is often half the real one, or less."]}, "run_times": {"this_property": ["r²SCAN+SOC single point with band energies (12 atoms, 72 k-points, with a search for the band edges over many further k-points): 86 s on 16 vCPUs (AMD EPYC)."]}}